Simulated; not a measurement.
{"formula": "TlIrO3", "space_group": "R-3", "property": "relaxed structure and formation energy", "method": {"name": "r²SCAN+rVV10", "program": "dft", "known_error": "On layered crystals in our tests, it missed measured formation enthalpies by 0.08 eV per atom and volumes by 1.9% on average. Its competing phases and elements may have used any of our builds. Put on one zero, their energies agreed within 0.13 meV per atom in nine of ten, but about one magnetic run in fifty ended in another state."}, "notes": ["The values with spin–orbit coupling rest on a further run, with no atom moved and the spins started along c. All the others leave it out.", "The hull is built from a list of measured and predicted phases of these elements, in the same method. Most of those were relaxed by a learned potential and then loosely by DFT, which in a few left the potential's cell as it was.", "In our tests the cohesive energies of 22 transition metals missed by 0.4 eV per atom on average, and a compound carries its elements' errors in proportion.", "Without spin–orbit coupling, which lowers free atoms of Tl, Pb, Bi and Po, the cohesive energy is too high.", "The formation energy is relative to hcp Tl, fcc Ir and O₂ molecules.", "Our list of phases has no other structure of this formula, so none was compared.", "Its two gaps alone don't show whether spin–orbit coupling has inverted the bands.", "Without a U, r²SCAN+rVV10 can turn an insulating oxide or halide with moments into a metal.", "r²SCAN+rVV10 can give a metal moments that are too large, or that the real one lacks, and can choose the wrong order."], "caution": "Some of these results are doubtful; see the notes after them.", "values": {"formation_energy_eV_per_atom": -0.834, "energy_above_hull_meV_per_atom": 127, "cohesive_energy_eV_per_atom": 4.53, "band_gap_eV": 0.0, "states_at_fermi_level_per_eV_per_atom": 0.26, "unenhanced_sommerfeld_coefficient_mJ_per_K2_per_mol_of_atoms": 0.6, "density_g_per_cm3": 9.56, "volume_Å3_per_atom": 15.44, "magnetic_order": "antiferromagnetic", "kind_of_order_is_decided_in_this_method": false, "net_moment_μB_per_formula_unit": 0.0, "formation_energy_with_spin_orbit_eV_per_atom": -0.84, "band_gap_with_spin_orbit_eV": 0.16, "dimensions_of_bonding": 2, "is_polar": false, "nearest_neighbours_Å": {"Ir–O": 1.96, "Tl–O": 2.49}, "neighbours": {"Tl": "3 O at 2.49 Å [TlO₃ trigonal pyramid]", "Ir": "6 O at 1.96 Å [IrO₆ octahedron, angles 76 to 100°]", "O": "2 Ir at 1.96 Å (104° apart) and 1 Tl at 2.49 Å"}, "shortest_distances_of_other_pairs_Å": {"Ir–Ir": 3.09, "Tl–Tl": 3.43, "Tl–Ir": 3.86}, "lowest_mixture_of_other_formulas": [{"formula": "Tl8Ir8O25", "space_group": "R3m", "share_of_atoms": 0.976, "formation_energy_eV_per_atom": -0.974, "structure_is_by_analogy": true}, {"formula": "Tl2O", "space_group": "R-3m", "share_of_atoms": 0.014, "formation_energy_eV_per_atom": -0.68, "structure_is_from": "the Materials Project"}, {"formula": "Ir", "share_of_atoms": 0.009}], "energy_above_that_mixture_meV_per_atom": 127}, "structure": {"cell": {"a": 5.354, "c": 18.664}, "sites": [["Tl", "6c", 0, 0, 0.1268], ["Ir", "6c", 0, 0, 0.3337], ["O", "18f", 0.0004, 0.3964, 0.9426]], "relaxed_in": "r²SCAN+rVV10", "before_relaxation": {"source": "a calculated one, made by putting other elements into a structure from the Materials Project or the Crystallography Open Database and relaxing it with the learned potential PET-OMat", "space_group": "R-3", "cell": {"a": 5.394, "c": 20.923}, "sites": [["Tl", "6c", 0, 0, 0.1195], ["Ir", "6c", 0, 0, 0.3335], ["O", "18f", 0.0004, 0.3851, 0.9493]]}}, "notes_on_the_results": {"notes": ["DFT reaches this structure both by itself and after a learned potential has taken the relaxation's first steps. No distortion of lower symmetry was looked for, except any that an order of spins or orbitals brings, so the crystal may be unstable against one.", "The states at the Fermi level are averaged over about 0.1 eV. Its bands overlap so little that this average may be what gives it most of them, so they and the Sommerfeld coefficient are only rough.", "Through its 3 O, Tl shares corners with 6 Ir. Through its 6 O, Ir shares edges with 3 Ir, and corners with 6 Tl.", "The strongest bonds, judged by their lengths, form layers, and the shortest contact between those is Tl–O at 3.23 Å.", "The magnetic order is undecided, since the lowest states are too close to rank with confidence.", "It has no gap, as the valence and conduction bands overlap, by at least 0.03 eV.", "The moments vanish in a run with spin–orbit coupling, so the magnetic order that is given may exist only without it."]}, "run_times": {"relaxation_and_ground_state": ["r²SCAN+rVV10 single point, 18 runs: from 5 s (10 atoms, 108 k-points, spin-polarised, light settings) to 54 s (20 atoms, 64 k-points, spin-polarised, light settings) on 4 vCPUs, summing to 7.1 min.", "r²SCAN+rVV10 relaxation, 7 runs (10 atoms): from 11 s (100 k-points, spin-polarised, 2 steps) to 2.0 min (245 k-points, spin-polarised, 8 steps) on 4 vCPUs, summing to 6.1 min.", "r²SCAN+rVV10 relaxation, 2 runs (10 atoms, spin-polarised): 5 s (675 k-points, 5 steps) and 5 s (245 k-points, 8 steps) on one H100 GPU.", "r²SCAN+rVV10 relaxation, 2 runs (10 atoms, spin-polarised): 16 s (245 k-points, 2 steps) and 20 s (81 k-points, 8 steps) on 16 vCPUs (AMD EPYC).", "r²SCAN+rVV10 single point with band energies (10 atoms, 675 k-points, bands at 266 k-points, spin-polarised): 27 s on 16 vCPUs (AMD EPYC).", "r²SCAN+rVV10 single point with band energies, 2 runs (10 atoms, 675 k-points, spin-polarised): 42 s (bands at 7 k-points) and 80 s (bands at 22 k-points) on 4 vCPUs.", "r²SCAN+rVV10 single point with density of states (10 atoms, 196 k-points, 1,568-point k-mesh for the density of states, spin-polarised): 53 s on 4 vCPUs (Intel Xeon 6975P-C).", "r²SCAN+rVV10+SOC single point with density of states, 2 runs (10 atoms, 196 k-points, 1,568-point k-mesh for the density of states): 2.7 to 2.8 min each on 16 vCPUs (AMD EPYC).", "r²SCAN+rVV10+SOC single point with density of states (10 atoms, 196 k-points, 1,568-point k-mesh for the density of states): 40 s on one H100 GPU.", "r²SCAN+rVV10+SOC single point with band energies, 2 runs (10 atoms, 196 k-points): 75 s (bands at 10 k-points) and 1.7 min (with a search for the band edges over many further k-points) on 4 vCPUs (Intel Xeon).", "Together these used 3.0 vCPU-hours and 50 s of an H100."]}}